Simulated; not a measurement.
{"formula": "Na8GeO6", "space_group": "P6_3cm", "property": "relaxed structure and formation energy", "method": {"name": "r²SCAN", "program": "dft", "known_error": "On oxides and halides in our tests, it missed measured formation enthalpies by 0.07 eV per atom and volumes by 1% on average. Its competing phases and elements may have used any of our builds. Put on one zero, their energies agreed within 0.13 meV per atom in nine of ten, but about one magnetic run in fifty ended in another state."}, "notes": ["A learned potential took the relaxation's first steps, and DFT finished it. No distortion of lower symmetry was looked for, except any that an order of spins or orbitals brings, so the crystal may be unstable against one.", "The hull is built from a list of measured and predicted phases of these elements, in the same method. Most of those were relaxed by a learned potential and then loosely by DFT, which in a few left the potential's cell as it was.", "A label such as Na1 counts that element's sites, in the structure's order.", "The formation energy is relative to bcc Na, diamond Ge and O₂ molecules.", "Our list of phases has no other structure of this formula, so none was compared.", "The gap in r²SCAN is typically 20 to 30% too narrow, by our tests."], "structure": {"cell": {"a": 6.259, "c": 12.521}, "sites": [["Na", "4b", "1/3", "2/3", 0], ["Na", "6c", 0.2946, 0, 0.1425], ["Na", "6c", 0.3942, 0, 0.7884], ["Ge", "2a", 0, 0, 0.4151], ["O", "2a", 0, 0, 0.2709], ["O", "4b", "1/3", "2/3", 0.1902], ["O", "6c", 0.2686, 0, 0.9595]], "relaxed_in": "r²SCAN", "before_relaxation": {"source": "a calculated one from the Open Quantum Materials Database", "space_group": "P6_3cm", "cell": {"a": 6.27, "c": 12.529}, "sites": [["Na", "4b", "1/3", "2/3", 0], ["Na", "6c", 0.2944, 0, 0.1431], ["Na", "6c", 0.3941, 0, 0.7892], ["Ge", "2a", 0, 0, 0.4158], ["O", "2a", 0, 0, 0.2702], ["O", "4b", "1/3", "2/3", 0.191], ["O", "6c", 0.2704, 0, 0.9605]]}}, "values": {"formation_energy_eV_per_atom": -1.641, "energy_above_hull_meV_per_atom": 26, "cohesive_energy_eV_per_atom": 3.61, "band_gap_eV": 2.16, "gap_is_direct": false, "least_direct_gap_eV": 2.29, "density_g_per_cm3": 2.76, "volume_Å3_per_atom": 14.16, "magnetic_order": "none", "dimensions_of_bonding": 3, "is_polar": true, "nearest_neighbours_Å": {"Ge–O": 1.77, "Na–O": 2.28}, "neighbours": {"Na1": "4 O (3 at 2.37 and 1 at 2.38 Å) [NaO₄, with angles of 102 and 116°]", "Na2 and Na3": "4 O at 2.28 to 2.48 Å [NaO₄, with angles of 75 to 127°]", "Ge": "4 O (3 at 1.77 and 1 at 1.81 Å) [GeO₄ tetrahedron]", "O1": "1 Ge at 1.81 Å and 6 Na (3 at 2.45 and 3 at 2.48 Å)", "O2": "7 Na (3 at 2.28, 3 at 2.30 and 1 at 2.38 Å)", "O3": "1 Ge at 1.77 Å and 4 Na (1 at 2.28, 1 at 2.30 and 2 at 2.37 Å)"}, "shortest_distances_of_other_pairs_Å": {"Na–Na": 2.67, "Na–Ge": 2.93}, "lowest_mixture_of_other_formulas": [{"formula": "Na4GeO4", "space_group": "P-1", "share_of_atoms": 0.6, "formation_energy_eV_per_atom": -1.874, "structure_is_from": "the Materials Project"}, {"formula": "Na2O", "space_group": "Fm-3m", "share_of_atoms": 0.4, "formation_energy_eV_per_atom": -1.356, "structure_is_from": "the Materials Project"}], "energy_above_that_mixture_meV_per_atom": 26}, "notes_on_the_results": {"notes": ["Through its 4 O, Na1 shares edges with 3 Na, and corners with 9 Na (Na–O–Na 89 to 123°) and 3 Ge. Through its 4 O, Na2 shares edges with 5 Na, and corners with 10 Na (Na–O–Na 81 to 162°) and 2 Ge. Through its 4 O, Na3 shares edges with 3 Na and 1 Ge, and corners with 14 Na (Na–O–Na 89 to 162°). Through its 4 O, Ge shares edges with 3 Na, and corners with 12 Na.", "No moments survive from a start with parallel spins.", "The band gap is indirect, from K to Γ. The least direct gap lies at Γ."]}, "run_times": {"relaxation_and_ground_state": ["The learned potential PET-MAD, first guess at the structure, which DFT may not use (30 atoms): 9 s on 4 vCPUs (Intel Xeon).", "r²SCAN single point, 2 runs (30 atoms): 12 s (32 k-points, spin-polarised) and 27 s (108 k-points) on 4 vCPUs.", "r²SCAN relaxation (30 atoms, 32 k-points, 4 steps): 13 s on 16 vCPUs (Intel Xeon).", "r²SCAN single point with band energies (30 atoms, 32 k-points, bands at 40 k-points): 17 s on 16 vCPUs (Intel Xeon).", "r²SCAN single point with band energies, 2 runs (30 atoms, 32 k-points): 23 s (bands at 8 k-points) and 25 s (bands at 12 k-points) on 4 vCPUs (Intel Xeon).", "Together these used 14 vCPU-minutes."]}}